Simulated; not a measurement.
{"series": "Guests put into the same voids of amorphous Ti₄₂C₁₇N₄₁, in which only the guest changes", "guest": "B", "host": "amorphous Ti₄₂C₁₇N₄₁", "what": "One extra B atom, put in turn into each cell's roomiest void and the roomiest that lies 4.5 Å or more from that, and the lowest way that was found out of the place in which it comes to rest. That can be the site of a host atom, which it has pushed away. These are single hops, often uphill or with neighbours moving too, and not a path across the film.", "method": "Plane-wave PAW DFT in our DFT code, in neutral cells at the host's own lattice, with a Gaussian smearing of 0.1 eV and no vibrational terms. r²SCAN relaxed the atoms to about 0.025 eV/Å, and ran climbing-image elastic bands to 0.06, at the one k-point (¼, ¼, ¼) and without the program's default test that a top has only one unstable direction. Its energies are single points with a search for lower electronic states, on a shifted 2×2×2 mesh, with a smooth cutoff centred on 510 eV, and are extrapolated to no smearing. PBEsol and RPBE have the same structures, scaled to the host's volume in that functional, with no relaxation or search of their own, so a very low barrier can come out negative. They start from r²SCAN's state, or for a foreign guest from V to Ni afresh, with a moment on it.", "search": "The learned potential PET-MAD-S 1.6 let the guest fall, up to six times, to any lower state that it found within 2 Å or behind a barrier under 0.3 eV. It then pulled it in up to 16 directions until it rested in a well 2 Å or more away, and relaxed up to six of those paths. r²SCAN ran up to four of the lowest. From r²SCAN's start, another learned potential then made bands to up to 32 points around the guest, and r²SCAN ran up to three of the lowest. Where r²SCAN met a lower start, both searches proposed again from there, for up to six rounds in all. r²SCAN's lowest band from the last start that moves the guest 1.8 Å or more is given, with any that ends in a well preferred.", "definitions": "The solution energy is the cell's with the guest, less the host's and that of an atom of the guest's element. Where the host relaxed to a lower state once the guest was taken out, that state is the reference (host_settled_by_eV). The barrier is the path's top over its start, and the top over the element is the sum of those two. Any settling of the glass along the path counts in its top and end. Where the guest's resting place includes the chief moves of a still lower state, which the same cell reached once a guest was taken out in another run, that one is the reference (host_settled_in_another_run_by_eV). An element's reference is its crystal, relaxed in each functional: α-rhombohedral B. A rate is (kT/h) exp(−barrier/kT), with that prefactor assumed, for a guest that is already at the start. It ignores the hop back, and so is no rate of diffusion. Neighbours lie within 0.45 Å of the sum of the two covalent radii. Charges and volumes are Bader's, and are null where the program warned of unstable basins at or beside the guest, and for Be, whose charges proved erratic. Moments are Hirshfeld's, and in a host that is otherwise no magnet a small one on the cell alone may be an artefact. atoms_near lists those within 3.6 Å of the guest, by their x, y and z from it in Å. band is at the one k-point, and gives each image's distance of the guest from its start in Å, and its energy in eV. Of the other bands, an unfinished one was usually stopped as too high, so its top is no saddle, and one to no well ends under 0.05 eV below its top. band's_warnings are the program's own codes. estimated_change_at_a_relaxed_volume_eV comes from the pressures and the bulk modulus, and isn't included in any value.", "lab_check": "This missed its check. It rests on three loose measurements of Cu's activation energy, with a mark of 25% on average. The last probably includes the energy of solution, and our mean top over the element is 58% under it. We found no value that we could use for amorphous Ta–N, Ta–Si–N, Ti–Si–N, W–N or a carbide. In 32 scored cases in metallic glasses the same barrier was on average 53% off, and too low in all. So these single hops' barriers and rates shouldn't be taken for those of long-range diffusion. No solution energy was checked.", "known_errors": "Sites differ, so in nitrides and carbides a case's mean solution energy has a standard error of about 0.24 eV (34% of its typical size), and its mean barrier one of 0.23 eV (18%). In other hosts those are 0.16 eV (26%) and 0.18 eV (16%). A missed path leaves a barrier too high, and a missed site leaves a solution energy too high and usually its barrier too low. A settling of the glass that no run exposed counts as binding, and leaves a solution energy too low. The later rounds of the search lowered the first round's top by over 0.1 eV in 161 of 791 voids. In 5% of hops the motion across the top is chiefly the host's, so the barrier of the guest's own step may differ. In 15 cases, a search twice as hard from another seed moved 90 solution energies by a mean of 0.24 eV (31% of their mean size): 22 down and 14 up by over 0.1 eV, and at worst by 2.0. It moved 88 barriers by a mean of 0.29 eV (22% of their mean size): 22 down and 24 up by over 0.1 eV, and at worst by 2.5. It moved those 15 cases' mean barriers by a mean of 0.16 eV (12% of their mean size). Going from the one k-point to the mesh moved 1309 barriers of voids and vacancies by a mean of 0.05 eV (5% of their mean size), and a 3×3×3 mesh then moved 16 voids' barriers by a mean of 0.02 eV (1% of their mean size). VASP's r²SCAN, on the same structures, differed from 23 barriers by a mean of 0.005 eV (0.5% of their mean size). The test of a top's order left 13 voids' barriers unchanged, 12 of them in metallic glasses. Three more, in trial cells of nitrides, gave no comparison, as the repeat found a lower start. No larger cell was tried.", "the_host": {"cells": "3 periodic cells with no surface, chosen from four or five for a low energy and no strong Bragg peak, though so small a cell can be partly ordered or demixed. Learned potentials quenched them from the melt (NEP89, under 1 GPa, at about 100 K/ps; PET-MAD-S 1.6 at about 800 K/ps), with springs to keep hot anions from pairing. The learned PET-MAD-S 1.6 annealed each briefly and kept whichever of 380 or more local disturbances, swaps of unlike atoms among them, lowered it, and r²SCAN relaxed it to about zero stress. Such a glass can still settle further, and a deposited film can be more porous, less pure or crystalline.", "atoms_in_a_cell": {"C": 20, "N": 50, "Ti": 50}, "in_r²SCAN_without_spin": {"density_g_cm3": 4.28, "one_cell's_rough_bulk_modulus_GPa": 150, "states_at_the_Fermi_level_per_eV_and_atom": 0.25, "mean_Bader_charges_e": {"C": -0.75, "N": -1.59, "Ti": 1.89}}}, "over_the_voids": {"solution_energy_eV": {"count": 6, "mean": {"r²SCAN": -0.06, "PBEsol": -0.33, "RPBE": -0.03}, "r²SCAN's_range": [-0.89, 0.84], "r²SCAN's_standard_error": 0.26, "methods'_agreement_beyond_0.05_eV": {"on_each_member's_sign": {"agree": 5, "disagree": 1}, "on_each_pair's_order": {"agree": 15, "disagree": 0}}}, "barrier_eV": {"count": 6, "mean": {"r²SCAN": 1.23, "PBEsol": 1.27, "RPBE": 1.17}, "r²SCAN's_range": [0.72, 2.07], "r²SCAN's_standard_error": 0.19, "methods'_agreement_beyond_0.05_eV": {"on_each_member's_sign": {"agree": 6, "disagree": 0}, "on_each_pair's_order": {"agree": 14, "disagree": 0, "too_close_to_tell": 1}}}, "top_over_the_element_eV": {"count": 6, "mean": {"r²SCAN": 1.17, "PBEsol": 0.94, "RPBE": 1.14}, "r²SCAN's_range": [0.47, 1.91], "r²SCAN's_standard_error": 0.25, "methods'_agreement_beyond_0.05_eV": {"on_each_member's_sign": {"agree": 5, "disagree": 0, "too_close_to_tell": 1}, "on_each_pair's_order": {"agree": 15, "disagree": 0}}}}, "voids": [{"cell": 1, "solution_energy_eV": {"r²SCAN": -0.09, "PBEsol": -0.11, "RPBE": 0.07}, "barrier_eV": {"r²SCAN": 0.97, "PBEsol": 1.03, "RPBE": 0.92}, "top_over_the_element_eV": {"r²SCAN": 0.88, "PBEsol": 0.92, "RPBE": 0.99}, "end_over_start_eV": {"r²SCAN": 0.76, "PBEsol": 0.7, "RPBE": 0.67}, "log10_of_the_hop's_rate_per_s": {"100 °C": {"r²SCAN": -0.2, "PBEsol": -1.0, "RPBE": 0.4, "spread": 1.4}, "400 °C": {"r²SCAN": 5.9, "PBEsol": 5.5, "RPBE": 6.2, "spread": 0.7}}, "host_settled_by_eV": {"r²SCAN": 0.24}, "in_r²SCAN": {"start's_distance_from_the_void_Å": 2.6, "at_the_start": {"neighbours": {"C": {"count": 1, "shortest_Å": 1.56, "mean_Å": 1.56}, "N": {"count": 2, "shortest_Å": 1.47, "mean_Å": 1.48}, "Ti": {"count": 1, "shortest_Å": 2.39, "mean_Å": 2.39}}, "charge_e": 2.11, "volume_Å³": 2.6, "moment_μB": 0.0, "atoms_near": "N 1.01 0.69 -0.81; N -0.17 0.23 1.47; C -1.14 -0.83 -0.67; Ti 0.55 2.29 0.38; C -1.49 0.11 1.97; C -2.41 -0.78 -0.08; C -0.89 -1.43 -1.96; C -2.60 -0.18 1.14; N -1.20 2.49 -0.85; C 0.20 -1.13 -2.79; Ti 3.03 0.45 -0.13; N 2.31 1.76 1.31; N 2.59 -1.54 -1.17; Ti 0.81 -2.77 -1.52; Ti -0.12 2.08 -2.52; Ti 2.05 -0.13 -2.58; N -0.55 2.74 1.96; Ti 1.73 -1.44 2.78"}, "host_atoms_displaced_over_1_Å_at_the_start": {}, "rise_in_the_cell's_pressure_on_insertion_GPa": 0.0, "estimated_change_at_a_relaxed_volume_eV": {"solution_energy": 0.0, "barrier": -0.01}, "at_the_top": {"neighbours": {"C": {"count": 1, "shortest_Å": 1.5, "mean_Å": 1.5}, "N": {"count": 1, "shortest_Å": 1.35, "mean_Å": 1.35}, "Ti": {"count": 1, "shortest_Å": 2.52, "mean_Å": 2.52}}, "charge_e": 1.95, "volume_Å³": 3.9, "moment_μB": 0.0, "atoms_near": "N 0.99 0.73 -0.55; C -1.20 -0.83 -0.38; N -0.23 -0.16 2.34; C -0.96 -1.45 -1.67; Ti 0.51 2.39 0.62; C -2.46 -0.74 0.23; C 0.12 -1.17 -2.52; C -1.57 0.01 2.38; N -1.23 2.53 -0.61; C -2.61 -0.12 1.46; Ti 3.02 0.47 0.17; Ti 2.04 -0.15 -2.30; N 2.57 -1.52 -0.91; Ti -0.18 2.14 -2.29; Ti 0.72 -2.80 -1.27; N 2.22 1.78 1.56; N -0.60 2.62 2.16; Ti -2.98 -0.76 -1.86"}, "moving_most_across_the_top": "the guest", "at_the_end": {"neighbours": {"C": {"count": 1, "shortest_Å": 1.62, "mean_Å": 1.62}, "N": {"count": 2, "shortest_Å": 1.47, "mean_Å": 1.48}, "Ti": {"count": 3, "shortest_Å": 2.28, "mean_Å": 2.43}}, "charge_e": 2.03, "volume_Å³": 2.9, "moment_μB": 0.0}, "jump_Å": 2.2, "neighbours_left_behind": 3, "other_atoms_that_moved_over_1_Å": ["Ti 1.3"], "band": [[0.0, 0.0], [0.3, 1.0], [1.3, 0.52], [1.4, 0.43], [1.4, 0.45], [1.2, 0.49], [1.2, 0.46], [1.4, 0.72], [1.6, 0.67], [2.2, 0.71], [2.2, 0.63]], "band's_warnings": ["neb_end_point"], "other_bands'_tops_eV": ["1.23", "1.56 (unfinished)", "1.66 (unfinished)", "2.28 (unfinished)"], "moved_with_spin": false, "rise_in_the_cell's_pressure_from_start_to_top_GPa": 0.37}}, {"cell": 1, "solution_energy_eV": {"r²SCAN": -0.89, "PBEsol": -1.48, "RPBE": -0.98}, "barrier_eV": {"r²SCAN": 1.36, "PBEsol": 1.44, "RPBE": 1.38}, "top_over_the_element_eV": {"r²SCAN": 0.47, "PBEsol": -0.04, "RPBE": 0.4}, "end_over_start_eV": {"r²SCAN": 0.56, "PBEsol": 0.57, "RPBE": 0.61}, "log10_of_the_hop's_rate_per_s": {"100 °C": {"r²SCAN": -5.4, "PBEsol": -6.6, "RPBE": -5.7, "spread": 1.2}, "400 °C": {"r²SCAN": 3.0, "PBEsol": 2.3, "RPBE": 2.8, "spread": 0.7}}, "host_settled_in_another_run_by_eV": {"r²SCAN": 0.27}, "in_r²SCAN": {"start's_distance_from_the_void_Å": 2.8, "at_the_start": {"neighbours": {"N": {"count": 3, "shortest_Å": 1.46, "mean_Å": 1.47}, "Ti": {"count": 3, "shortest_Å": 2.33, "mean_Å": 2.41}}, "charge_e": 2.2, "volume_Å³": 2.0, "moment_μB": 0.0, "atoms_near": "N -0.51 -0.92 -1.01; N -0.28 1.44 0.09; N 0.42 -0.69 1.25; Ti -1.50 -1.54 0.91; Ti 1.34 1.18 1.63; Ti -1.81 0.78 -1.49; C 1.82 0.33 -2.15; N -2.90 -0.60 -0.18; Ti 1.32 -1.65 -2.13; N 2.74 1.21 0.34; N -2.11 -0.27 2.38; Ti 1.22 -2.53 1.55; Ti -2.15 -1.97 -1.59; N 2.21 -2.51 -0.31; Ti -0.35 -0.76 3.27; Ti -0.04 3.38 0.06; N 0.16 1.22 3.34; N 2.09 1.53 -2.46"}, "host_atoms_displaced_over_1_Å_at_the_start": {"N": 1, "Ti": 1}, "rise_in_the_cell's_pressure_on_insertion_GPa": 0.44, "estimated_change_at_a_relaxed_volume_eV": {"solution_energy": -0.01, "barrier": 0.0}, "at_the_top": {"neighbours": {"C": {"count": 1, "shortest_Å": 1.53, "mean_Å": 1.53}, "N": {"count": 1, "shortest_Å": 1.4, "mean_Å": 1.4}, "Ti": {"count": 2, "shortest_Å": 2.17, "mean_Å": 2.2}}, "charge_e": 1.5, "volume_Å³": 5.0, "moment_μB": 0.0, "atoms_near": "N -0.76 -0.85 0.82; C 1.44 0.49 -0.15; C 0.05 -1.22 -1.79; Ti 1.23 -1.78 -0.12; Ti -1.92 0.87 0.73; N 1.91 1.66 -0.52; C -0.95 1.93 -1.74; N -2.96 -0.23 -0.74; C -1.57 2.54 -0.72; N -0.77 1.78 2.43; C -0.67 -1.01 -2.87; Ti -2.48 -1.89 0.49; Ti 2.93 0.32 -1.74; N 0.32 -0.71 3.36; Ti -1.52 -1.31 2.91"}, "moving_most_across_the_top": "the guest", "at_the_end": {"neighbours": {"C": {"count": 3, "shortest_Å": 1.65, "mean_Å": 1.67}, "N": {"count": 1, "shortest_Å": 1.61, "mean_Å": 1.61}, "Ti": {"count": 2, "shortest_Å": 2.29, "mean_Å": 2.33}}, "charge_e": 1.87, "volume_Å³": 2.6, "moment_μB": 0.0}, "jump_Å": 2.65, "neighbours_left_behind": 4, "other_atoms_that_moved_over_1_Å": [], "band": [[0.0, 0.0], [0.4, 0.4], [1.0, 0.05], [1.1, 0.41], [1.5, 1.1], [2.0, 1.34], [2.5, 1.06], [2.7, 0.72], [2.7, 0.71], [2.6, 0.62]], "other_bands'_tops_eV": ["1.34", "1.36", "1.36", "1.86 (unfinished)", "1.99 (unfinished)"], "moved_with_spin": false, "rise_in_the_cell's_pressure_from_start_to_top_GPa": -0.2}}, {"cell": 2, "solution_energy_eV": {"r²SCAN": -0.17, "PBEsol": -0.5, "RPBE": -0.09}, "barrier_eV": {"r²SCAN": 0.72, "PBEsol": 0.77, "RPBE": 0.65}, "top_over_the_element_eV": {"r²SCAN": 0.55, "PBEsol": 0.27, "RPBE": 0.55}, "end_over_start_eV": {"r²SCAN": -0.51, "PBEsol": -0.06, "RPBE": -0.44}, "log10_of_the_hop's_rate_per_s": {"100 °C": {"r²SCAN": 3.1, "PBEsol": 2.5, "RPBE": 4.2, "spread": 1.7}, "400 °C": {"r²SCAN": 7.7, "PBEsol": 7.4, "RPBE": 8.3, "spread": 0.9}}, "in_r²SCAN": {"start's_distance_from_the_void_Å": 3.5, "at_the_start": {"neighbours": {"N": {"count": 3, "shortest_Å": 1.44, "mean_Å": 1.47}, "Ti": {"count": 2, "shortest_Å": 2.39, "mean_Å": 2.62}}, "charge_e": 2.21, "volume_Å³": 2.3, "moment_μB": 0.0, "atoms_near": "N -1.11 -0.74 0.55; N -0.05 1.46 -0.05; N 1.04 -0.62 -0.89; C 1.00 0.29 -2.06; Ti -2.02 0.53 -1.16; Ti 2.51 0.96 -0.93; Ti -0.78 2.52 1.46; Ti 0.78 -2.90 -0.50; Ti 0.23 2.55 -1.78; Ti -2.72 0.31 1.59; Ti -1.37 -2.24 1.80; N 1.84 -2.40 1.19; N -2.63 1.92 0.45; N -1.76 -0.64 -2.75; Ti 2.89 -0.73 1.67; N 3.13 1.07 0.97; C -1.14 1.18 3.07"}, "host_atoms_displaced_over_1_Å_at_the_start": {"Ti": 2}, "rise_in_the_cell's_pressure_on_insertion_GPa": -0.47, "estimated_change_at_a_relaxed_volume_eV": {"solution_energy": -0.01, "barrier": 0.01}, "at_the_top": {"neighbours": {"N": {"count": 2, "shortest_Å": 1.35, "mean_Å": 1.36}, "Ti": {"count": 6, "shortest_Å": 2.44, "mean_Å": 2.78}}, "charge_e": 2.16, "volume_Å³": 2.4, "moment_μB": 0.0, "atoms_near": "N 0.68 1.02 0.57; N -1.09 -0.77 -0.26; N 1.20 -0.32 -1.68; Ti 1.73 1.45 -0.93; C 0.60 0.68 -2.55; Ti -1.75 0.68 -2.03; Ti -1.49 -2.15 1.10; N 1.81 -2.14 0.45; Ti 0.70 -2.47 -1.23; Ti -0.74 2.68 0.77; Ti -2.71 0.52 0.82; Ti 2.78 -0.46 0.95; C -1.21 1.38 2.38; N -0.17 0.71 2.97; N -2.35 2.06 -0.37; N -0.37 -1.86 2.88"}, "moving_most_across_the_top": "the guest", "at_the_end": {"neighbours": {"C": {"count": 1, "shortest_Å": 1.6, "mean_Å": 1.6}, "N": {"count": 2, "shortest_Å": 1.42, "mean_Å": 1.42}, "Ti": {"count": 3, "shortest_Å": 2.44, "mean_Å": 2.55}}, "charge_e": 2.12, "volume_Å³": 2.3, "moment_μB": 0.0}, "jump_Å": 2.86, "neighbours_left_behind": 4, "other_atoms_that_moved_over_1_Å": ["N 2.2", "Ti 1.2"], "band": [[0.0, 0.0], [0.2, 0.44], [0.5, 0.41], [0.8, 0.69], [1.1, 0.49], [1.2, 0.11], [1.3, 0.05], [1.4, 0.08], [2.3, 0.29], [2.8, -0.39], [2.9, -0.54]], "other_bands'_tops_eV": ["1.50", "1.31 (unfinished)", "1.82 (unfinished)", "2.00 (unfinished)"], "moved_with_spin": false, "rise_in_the_cell's_pressure_from_start_to_top_GPa": 0.37}}, {"cell": 2, "solution_energy_eV": {"r²SCAN": -0.55, "PBEsol": -0.76, "RPBE": -0.53}, "barrier_eV": {"r²SCAN": 2.07, "PBEsol": 2.18, "RPBE": 1.98}, "top_over_the_element_eV": {"r²SCAN": 1.52, "PBEsol": 1.42, "RPBE": 1.45}, "end_over_start_eV": {"r²SCAN": 1.23, "PBEsol": 1.31, "RPBE": 1.16}, "log10_of_the_hop's_rate_per_s": {"100 °C": {"r²SCAN": -15.1, "PBEsol": -16.6, "RPBE": -13.8, "spread": 2.8}, "400 °C": {"r²SCAN": -2.4, "PBEsol": -3.2, "RPBE": -1.7, "spread": 1.5}}, "in_r²SCAN": {"start's_distance_from_the_void_Å": 1.6, "at_the_start": {"neighbours": {"N": {"count": 3, "shortest_Å": 1.43, "mean_Å": 1.44}, "Ti": {"count": 2, "shortest_Å": 2.34, "mean_Å": 2.45}}, "charge_e": 2.24, "volume_Å³": 2.0, "moment_μB": 0.0, "atoms_near": "N -1.31 -0.09 -0.59; N 0.38 0.46 1.32; N 1.21 -0.15 -0.78; Ti 1.30 1.94 0.11; C -2.40 0.56 0.06; Ti 2.19 -0.70 1.13; N -0.05 2.22 -1.69; Ti 1.07 0.84 -2.65; C -2.27 1.98 0.05; Ti 0.16 -0.28 3.05; Ti -1.92 1.30 -2.02; Ti -1.34 -1.66 -2.26; Ti 2.19 -1.70 -1.72; N 3.01 1.19 1.02; N -3.42 -0.22 0.56; N 0.13 -2.85 -2.00; N 1.35 -1.90 2.59; N -1.70 -1.29 2.79; N -0.28 -0.18 -3.51; N -2.41 -2.49 -0.77; Ti -2.60 -2.17 1.19"}, "host_atoms_displaced_over_1_Å_at_the_start": {"N": 1}, "rise_in_the_cell's_pressure_on_insertion_GPa": 0.35, "estimated_change_at_a_relaxed_volume_eV": {"solution_energy": 0.0, "barrier": -0.04}, "at_the_top": {"neighbours": {"C": {"count": 1, "shortest_Å": 1.53, "mean_Å": 1.53}, "N": {"count": 1, "shortest_Å": 1.36, "mean_Å": 1.36}, "Ti": {"count": 2, "shortest_Å": 2.51, "mean_Å": 2.65}}, "charge_e": 1.97, "volume_Å³": 3.5, "moment_μB": 0.0, "atoms_near": "N 1.19 -0.49 0.44; C -1.19 0.72 -0.64; C -1.67 -0.70 -1.10; N -0.49 -1.27 -1.65; Ti 2.17 0.70 -1.05; N 1.33 2.41 -0.21; Ti 1.05 -1.42 2.15; C -1.89 1.99 -0.49; N -1.29 1.21 2.26; Ti -0.10 2.48 -1.56; N -2.59 -1.47 -0.43; N 0.83 1.11 -2.71; Ti -0.98 0.01 -2.99; N -0.80 -2.47 1.82; Ti -1.48 -0.62 2.79; Ti 2.73 -1.87 -0.12; N 2.58 -1.04 -2.01"}, "moving_most_across_the_top": "the guest", "at_the_end": {"neighbours": {"C": {"count": 1, "shortest_Å": 1.68, "mean_Å": 1.68}, "N": {"count": 2, "shortest_Å": 1.47, "mean_Å": 1.48}, "Ti": {"count": 2, "shortest_Å": 2.27, "mean_Å": 2.38}}, "charge_e": 2.03, "volume_Å³": 2.7, "moment_μB": 0.0}, "jump_Å": 2.39, "neighbours_left_behind": 3, "other_atoms_that_moved_over_1_Å": ["N 1.0"], "band": [[0.0, 0.0], [0.1, 0.23], [0.1, 0.78], [0.8, 1.42], [1.3, 1.24], [1.8, 2.12], [2.2, 1.63], [2.3, 1.88], [2.4, 1.31]], "other_bands'_tops_eV": ["2.12", "2.44 (unfinished)", "2.78 (unfinished)", "2.80 (unfinished)"], "moved_with_spin": false, "rise_in_the_cell's_pressure_from_start_to_top_GPa": 0.84}}, {"cell": 3, "solution_energy_eV": {"r²SCAN": 0.47, "PBEsol": 0.35, "RPBE": 0.57}, "barrier_eV": {"r²SCAN": 1.21, "PBEsol": 1.16, "RPBE": 1.13}, "top_over_the_element_eV": {"r²SCAN": 1.68, "PBEsol": 1.51, "RPBE": 1.7}, "end_over_start_eV": {"r²SCAN": -0.33, "PBEsol": -0.69, "RPBE": -0.47}, "log10_of_the_hop's_rate_per_s": {"100 °C": {"r²SCAN": -3.5, "PBEsol": -2.7, "RPBE": -2.4, "spread": 1.1}, "400 °C": {"r²SCAN": 4.1, "PBEsol": 4.5, "RPBE": 4.7, "spread": 0.6}}, "in_r²SCAN": {"start's_distance_from_the_void_Å": 1.6, "at_the_start": {"neighbours": {"C": {"count": 1, "shortest_Å": 1.56, "mean_Å": 1.56}, "N": {"count": 1, "shortest_Å": 1.53, "mean_Å": 1.53}, "Ti": {"count": 5, "shortest_Å": 2.22, "mean_Å": 2.48}}, "charge_e": 0.78, "volume_Å³": 8.4, "moment_μB": 0.0, "atoms_near": "N 1.09 -0.44 0.97; C 0.50 0.30 -1.44; Ti -0.69 -1.46 1.52; Ti 2.07 0.96 -0.26; Ti 1.49 -1.93 -0.45; Ti -2.31 0.78 0.81; N -0.04 0.34 -2.70; Ti 0.83 1.03 2.51; N -2.41 -1.55 0.49; N -1.19 -0.07 2.77; N 1.63 2.36 1.01; N 0.09 -3.11 0.31; N -1.97 2.62 0.19; Ti 0.31 2.54 -2.12; Ti -0.32 3.26 0.95; N 1.02 -2.60 -2.25"}, "host_atoms_displaced_over_1_Å_at_the_start": {}, "rise_in_the_cell's_pressure_on_insertion_GPa": 0.12, "estimated_change_at_a_relaxed_volume_eV": {"solution_energy": 0.0, "barrier": 0.0}, "at_the_top": {"neighbours": {"C": {"count": 1, "shortest_Å": 1.43, "mean_Å": 1.43}, "Ti": {"count": 4, "shortest_Å": 2.3, "mean_Å": 2.36}}, "charge_e": 0.3, "volume_Å³": 9.3, "moment_μB": 0.0, "atoms_near": "C 0.49 -0.62 -1.18; N -1.56 1.40 0.48; Ti -1.90 -0.53 1.17; Ti 0.19 1.97 1.20; Ti 2.36 -0.31 0.14; Ti 0.69 1.51 -1.80; N 0.47 -0.85 -2.48; N 2.21 1.16 1.34; N 1.77 -1.85 1.35; N -1.17 1.42 -2.48; Ti 1.29 -0.22 2.82; N 0.97 2.93 -0.50; Ti -2.71 1.23 -1.28; Ti 0.02 -2.68 1.84; N -3.22 -0.50 -0.31; N -1.78 -2.65 0.74; N -0.66 -1.24 3.02; N 0.21 1.36 3.14; N 2.93 1.24 -1.40"}, "moving_most_across_the_top": "the guest", "at_the_end": {"neighbours": {"C": {"count": 1, "shortest_Å": 1.56, "mean_Å": 1.56}, "N": {"count": 2, "shortest_Å": 1.49, "mean_Å": 1.5}, "Ti": {"count": 4, "shortest_Å": 2.25, "mean_Å": 2.49}}, "charge_e": 1.96, "volume_Å³": 2.6, "moment_μB": 0.0, "cell's_moment_μB": 0.3}, "jump_Å": 2.58, "neighbours_left_behind": 5, "other_atoms_that_moved_over_1_Å": [], "band": [[0.0, 0.0], [0.1, 0.27], [0.9, 1.09], [1.3, 1.14], [1.8, 0.49], [2.5, -0.21], [2.6, -0.4]], "other_bands'_tops_eV": ["1.14", "1.26", "1.26", "1.26", "1.41"], "moved_with_spin": false, "rise_in_the_cell's_pressure_from_start_to_top_GPa": 0.09}}, {"cell": 3, "solution_energy_eV": {"r²SCAN": 0.84, "PBEsol": 0.51, "RPBE": 0.78}, "barrier_eV": {"r²SCAN": 1.07, "PBEsol": 1.05, "RPBE": 0.98}, "top_over_the_element_eV": {"r²SCAN": 1.91, "PBEsol": 1.57, "RPBE": 1.76}, "end_over_start_eV": {"r²SCAN": -0.51, "PBEsol": -0.7, "RPBE": -0.54}, "log10_of_the_hop's_rate_per_s": {"100 °C": {"r²SCAN": -1.5, "PBEsol": -1.4, "RPBE": -0.4, "spread": 1.1}, "400 °C": {"r²SCAN": 5.2, "PBEsol": 5.2, "RPBE": 5.8, "spread": 0.6}}, "in_r²SCAN": {"start's_distance_from_the_void_Å": 1.0, "at_the_start": {"neighbours": {"N": {"count": 3, "shortest_Å": 1.44, "mean_Å": 1.48}, "Ti": {"count": 2, "shortest_Å": 2.44, "mean_Å": 2.5}}, "charge_e": 2.21, "volume_Å³": 2.1, "moment_μB": 0.0, "atoms_near": "N 0.55 0.82 1.06; N 0.45 0.19 -1.39; N -1.00 -1.10 0.30; Ti 2.34 0.33 -0.61; C -1.90 -0.98 1.33; Ti -1.60 -0.85 -1.82; N -1.98 0.15 2.09; Ti -2.20 1.76 0.85; N 2.81 -0.89 0.90; N -0.95 2.95 -0.30; Ti 0.43 2.87 1.38; Ti -0.33 0.27 3.21; C -3.02 0.81 -1.03; Ti 2.38 0.68 2.21; Ti -0.75 -3.12 0.87; N 1.21 -3.12 0.22; Ti 0.46 2.94 -1.56; N -0.24 -2.32 -2.43; Ti 1.22 -1.23 -3.01"}, "host_atoms_displaced_over_1_Å_at_the_start": {"N": 2}, "rise_in_the_cell's_pressure_on_insertion_GPa": 0.04, "estimated_change_at_a_relaxed_volume_eV": {"solution_energy": 0.0, "barrier": -0.01}, "at_the_top": {"neighbours": {"N": {"count": 2, "shortest_Å": 1.36, "mean_Å": 1.4}, "Ti": {"count": 3, "shortest_Å": 2.52, "mean_Å": 2.61}}, "charge_e": 1.96, "volume_Å³": 3.8, "moment_μB": 0.0, "cell's_moment_μB": 0.4, "atoms_near": "N 0.48 0.27 -1.25; N -0.88 -0.96 0.62; N 1.42 1.58 0.84; Ti 2.48 0.36 -0.28; Ti -1.85 -1.10 -1.33; C -1.64 -0.83 1.78; Ti 0.45 2.59 -0.95; N -1.46 0.31 2.49; N -0.30 -2.39 -1.92; N -0.95 2.94 0.30; C -3.01 0.79 -0.53; Ti -2.26 1.79 1.38; N 2.86 -0.80 1.28; Ti 1.20 -1.40 -2.71; Ti -0.62 -2.98 1.27; N 1.29 -3.00 0.54; Ti 0.31 2.74 2.08; N 2.94 -1.21 -1.64"}, "moving_most_across_the_top": "N, 2.3 Å from the guest", "at_the_end": {"neighbours": {"N": {"count": 3, "shortest_Å": 1.42, "mean_Å": 1.46}, "Ti": {"count": 3, "shortest_Å": 2.42, "mean_Å": 2.55}}, "charge_e": 2.23, "volume_Å³": 1.9, "moment_μB": 0.0}, "jump_Å": 2.3, "neighbours_left_behind": 3, "other_atoms_that_moved_over_1_Å": ["N 1.8", "N 1.2"], "band": [[0.0, 0.0], [0.2, 0.01], [0.4, 0.02], [0.5, 1.0], [0.8, 0.76], [1.5, 0.12], [1.6, 0.35], [1.8, 0.55], [2.0, 0.56], [2.3, -0.44], [2.3, -0.54]], "band's_warnings": ["neb_end_point"], "other_bands'_tops_eV": ["2.10", "1.70 (to no well)", "1.89 (unfinished)", "2.00 (unfinished)", "2.26 (unfinished)"], "moved_with_spin": false, "rise_in_the_cell's_pressure_from_start_to_top_GPa": 0.71}}], "run_times": ["a search for paths on the learned potential PET-MAD-S 1.6 (121 atoms): 8,530 s on 16 vCPUs (AMD EPYC).", "r²SCAN relaxations and elastic bands in our DFT code, for a guest in a void, 9 runs (121 atoms): 52 to 137 s each on one H100.", "searches for saddles and their ends with a learned potential, and not DFT, 8 runs (121 atoms): 127 to 313 s each on one shared H100.", "r²SCAN relaxations and elastic bands in our DFT code, for a guest in a void, 6 runs (121 atoms): 750 to 1,890 s each on 16 vCPUs (AMD EPYC, AMD EPYC 9755, Intel Xeon 6975P-C).", "searches for lower electronic states, and single points in r²SCAN, PBEsol and RPBE, in our DFT code, 7 runs (120 to 121 atoms): 27 to 127 s each on one H100.", "a search for paths on the learned potential PET-MAD-S 1.6 (121 atoms): 2,403 s on 4 vCPUs (AMD EPYC).", "r²SCAN relaxation of an element's crystal in our DFT code (12 atoms): 8 s on 8 vCPUs (AMD EPYC).", "PBEsol relaxation of an element's crystal in our DFT code (12 atoms): 7 s on 8 vCPUs (AMD EPYC).", "RPBE relaxation of an element's crystal in our DFT code (12 atoms): 7 s on 8 vCPUs (AMD EPYC).", "searches for lower electronic states, and single points in r²SCAN, PBEsol and RPBE, in our DFT code, 3 runs (120 atoms): 31 to 37 s each on one H200."]}